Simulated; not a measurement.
{"material": "amorphous La₀.₉Zn₀.₁O₁.₄₅ on Ga₂AsP", "family": "amorphous insulators on silicon, germanium and other cubic channels", "design": {"channel": "Ga2AsP", "host": "La", "guest": "Zn", "share": 0.1, "nitrogen": 0}, "what": "one periodic stack of amorphous La₀.₉Zn₀.₁O₁.₄₅ and Ga₂AsP(001), with two interfaces", "formula": "Ga48La42Zn5As20O80P20", "method": "A stack is periodic, with two abrupt interfaces on Ga₂AsP(001), and has no native oxide, interlayer, hydrogen or fixed charge. Both of the channel's faces end in Ga. The insulator has just enough extra anions to take the electrons of the faces' cut bonds. The channel is an unstrained, ordered cell of eight atoms, and not a random alloy. The insulator was melted and quenched between the faces by the learned potential PET-MAD, with every mass set to 25 u, under restraints that keep the channel whole, its back bonds free of anions, the anions apart and the film unpolarised. Then r²SCAN relaxed it for up to about eight steps at one k-point, with the channel's inner planes held, and lined up the two sides by the potentials at their atoms. The insulator's edges are medians over 6 cells of the glass alone, which PET-MAD quenched and r²SCAN relaxed. They are from PBE0 with 1/ε∞ of exact exchange, in one snapshot of PET-MAD's zero-point and 300 K vibrations. The channel's edges are HSE06's at r²SCAN's lattice, with the valence edge raised as spin–orbit coupling raises r²SCAN's. The code is our DFT code, but for the channel's lattice and spin–orbit shift and the glass's ε∞, which are VASP's.", "check_against_measurements": {"summary": "This method failed its check, against internal photoemission from one group on 12 channels and photoemission from seven groups on silicon. Between channels, a change in the insulator's conduction edge over the channel's valence edge was 0.68 eV off (root mean square), where 0.5 was allowed and predicting no change gives 0.70. A change of insulator was 0.69 eV off for electrons, against 0.64, and 0.87 for holes, against 0.92. Without silica, both were about twice as far off as predicting no change. Against internal photoemission, the conduction edges of insulators other than silica lay 0.5 eV too low on silicon, on average, and 0.5 eV too high on germanium. Barriers for holes were 0.7 eV too high on average, and Al₂O₃'s and HfO₂'s on silicon 0.9 to 2.3 eV too high. Nine of the alloy channels weren't compared, SiGe among them. The channel's gap, which the barrier for electrons subtracts, is unchecked, as are the density, the permittivity and the bonds.", "properties": {}}, "caveats": ["The potential feels no long-range field, and it sets where the ions near the interface end up, and so the interface's dipole. Melting eight pairs again in r²SCAN moved their mean barriers by up to 0.7 eV, and the standard errors leave that out.", "A stack has a gap if r²SCAN gives it over 0.3 eV at its one k-point. The others are averaged in, and the mean is unsound if they are the majority.", "By our own rule, a cell is partly crystallised if its cations' strongest Bragg peak is over half a perfect crystal's. Glassy ones have 0.15 to 0.4 of it, and some lie between.", "The hybrid's gaps of these glasses can miss those of real films by about 2 eV either way. Silica's is 9.9 eV against a measured 8.9 (Afanas'ev and Stesmans, 2000)."], "this_stack": {"electron_barrier_ev": 1.079, "hole_barrier_ev": 2.25, "r2scan_gap_at_one_k_point_ev": 1.987}, "mean_of_all_stacks": {"electron_barrier_ev": 1.378, "hole_barrier_ev": 1.951, "percent_with_a_gap": 100.0}, "partly_crystallised": false, "strongest_bragg_peak_of_the_cations": 0.321, "mean_atom_of_the_channel_faces": {"bonds_to_insulator_anions": 2.062, "bonds_to_insulator_cations": 0.0, "bonds_along_the_face": 0.0, "share_with_under_four_bonds": 0.0}, "largest_force_left_ev_angstrom": 0.09, "quench_ps": 13.8, "structure_from_learned_potential": {"lattice_angstrom": [[11.115, 0.0, 0.0], [0.0, 11.115, 0.0], [0.0, 0.0, 34.128]], "sites_fractional": [["Ga", 0.9551, 0.9566, 0.404], ["Ga", 0.2987, 0.3053, 0.4161], ["Ga", 0.0383, 0.5271, 0.4074], ["Ga", 0.2354, 0.7646, 0.4048], ["Ga", 0.5488, 0.0106, 0.4034], ["Ga", 0.7258, 0.2555, 0.4094], ["Ga", 0.5144, 0.5143, 0.4091], ["Ga", 0.6965, 0.781, 0.4132], ["P", 0.144, 0.3815, 0.3703], ["As", 0.3767, 0.1271, 0.3748], ["P", 0.113, 0.8787, 0.3641], ["As", 0.3806, 0.6397, 0.3691], ["P", 0.6249, 0.3844, 0.3664], ["As", 0.8744, 0.1351, 0.3701], ["P", 0.6325, 0.8811, 0.3572], ["As", 0.8695, 0.6294, 0.3732], ["Ga", 0.0112, 0.2543, 0.3277], ["Ga", 0.2473, 0.007, 0.3277], ["Ga", 0.9974, 0.7416, 0.3266], ["Ga", 0.253, 0.5088, 0.3266], ["Ga", 0.5021, 0.2487, 0.328], ["Ga", 0.7572, 0.0122, 0.3233], ["Ga", 0.5045, 0.7516, 0.3237], ["Ga", 0.754, 0.505, 0.3275], ["P", 0.125, 0.125, 0.285], ["As", 0.375, 0.375, 0.285], ["P", 0.125, 0.625, 0.285], ["As", 0.375, 0.875, 0.285], ["P", 0.625, 0.125, 0.285], ["As", 0.875, 0.375, 0.285], ["P", 0.625, 0.625, 0.285], ["As", 0.875, 0.875, 0.285], ["Ga", 0.0044, 0.0, 0.2443], ["Ga", 0.2456, 0.25, 0.2443], ["Ga", 0.0044, 0.5, 0.2443], ["Ga", 0.2456, 0.75, 0.2443], ["Ga", 0.5044, 0.0, 0.2443], ["Ga", 0.7456, 0.25, 0.2443], ["Ga", 0.5044, 0.5, 0.2443], ["Ga", 0.7456, 0.75, 0.2443], ["P", 0.125, 0.375, 0.2036], ["As", 0.375, 0.125, 0.2036], ["P", 0.125, 0.875, 0.2036], ["As", 0.375, 0.625, 0.2036], ["P", 0.625, 0.375, 0.2036], ["As", 0.875, 0.125, 0.2036], ["P", 0.625, 0.875, 0.2036], ["As", 0.875, 0.625, 0.2036], ["Ga", 0.0044, 0.25, 0.1628], ["Ga", 0.2456, 0.0, 0.1628], ["Ga", 0.0044, 0.75, 0.1628], ["Ga", 0.2456, 0.5, 0.1628], ["Ga", 0.5044, 0.25, 0.1628], ["Ga", 0.7456, 0.0, 0.1628], ["Ga", 0.5044, 0.75, 0.1628], ["Ga", 0.7456, 0.5, 0.1628], ["P", 0.125, 0.125, 0.1221], ["As", 0.375, 0.375, 0.1221], ["P", 0.125, 0.625, 0.1221], ["As", 0.375, 0.875, 0.1221], ["P", 0.625, 0.125, 0.1221], ["As", 0.875, 0.375, 0.1221], ["P", 0.625, 0.625, 0.1221], ["As", 0.875, 0.875, 0.1221], ["Ga", 0.0063, 0.9985, 0.0816], ["Ga", 0.2449, 0.2508, 0.0808], ["Ga", 0.0004, 0.5019, 0.0806], ["Ga", 0.2529, 0.7421, 0.0827], ["Ga", 0.5022, 0.0041, 0.0816], ["Ga", 0.7511, 0.2429, 0.0801], ["Ga", 0.5108, 0.4942, 0.081], ["Ga", 0.7476, 0.7472, 0.0808], ["P", 0.1201, 0.3736, 0.0402], ["As", 0.3784, 0.1333, 0.0378], ["P", 0.1329, 0.8712, 0.0448], ["As", 0.3789, 0.6129, 0.0407], ["P", 0.6301, 0.3654, 0.038], ["As", 0.878, 0.1134, 0.0364], ["P", 0.6236, 0.8762, 0.0428], ["As", 0.8678, 0.6193, 0.0356], ["Ga", 0.9895, 0.2631, 0.9988], ["Ga", 0.2683, 0.9782, 0.0045], ["Ga", 0.0285, 0.7356, 0.0045], ["Ga", 0.2289, 0.5083, 0.0004], ["Ga", 0.5308, 0.2299, 0.9946], ["Ga", 0.7271, 0.9993, 0.9976], ["Ga", 0.4906, 0.7611, 0.005], ["Ga", 0.7612, 0.4593, 0.9932], ["La", 0.2177, 0.0396, 0.4811], ["O", 0.1733, 0.0888, 0.5959], ["La", 0.8026, 0.7045, 0.9359], ["O", 0.1354, 0.6492, 0.4275], ["La", 0.9951, 0.2538, 0.4648], ["O", 0.3576, 0.8945, 0.8926], ["O", 0.9986, 0.4719, 0.4587], ["O", 0.1519, 0.6445, 0.9833], ["O", 0.6983, 0.5167, 0.7604], ["O", 0.6208, 0.1051, 0.9739], ["O", 0.45, 0.6091, 0.7886], ["O", 0.2051, 0.2385, 0.4557], ["La", 0.6385, 0.2525, 0.8959], ["O", 0.3784, 0.9094, 0.6348], ["O", 0.1455, 0.7733, 0.6353], ["La", 0.4849, 0.5196, 0.9299], ["La", 0.245, 0.8638, 0.6912], ["La", 0.2122, 0.8074, 0.9341], ["O", 0.9036, 0.6573, 0.6245], ["La", 0.1773, 0.981, 0.8296], ["O", 0.7836, 0.5213, 0.5356], ["O", 0.2897, 0.0884, 0.696], ["O", 0.8497, 0.7463, 0.8749], ["O", 0.9097, 0.733, 0.5058], ["O", 0.7181, 0.0701, 0.5246], ["La", 0.5996, 0.2317, 0.6918], ["O", 0.4675, 0.2821, 0.7483], ["La", 0.3936, 0.7344, 0.8446], ["O", 0.1448, 0.402, 0.7592], ["O", 0.5632, 0.0756, 0.8828], ["O", 0.5726, 0.672, 0.6849], ["O", 0.5643, 0.3385, 0.5457], ["La", 0.9126, 0.4453, 0.7666], ["La", 0.2209, 0.6035, 0.7679], ["O", 0.741, 0.8101, 0.7889], ["O", 0.116, 0.2894, 0.66], ["La", 0.4251, 0.0499, 0.7572], ["O", 0.6307, 0.5598, 0.6029], ["O", 0.0475, 0.9372, 0.7056], ["O", 0.6262, 0.6281, 0.4354], ["La", 0.7807, 0.7168, 0.5682], ["O", 0.1566, 0.3468, 0.8925], ["O", 0.8943, 0.2375, 0.744], ["O", 0.8567, 0.1598, 0.8875], ["La", 0.8494, 0.155, 0.8174], ["O", 0.2256, 0.1393, 0.7786], ["O", 0.2072, 0.5312, 0.8318], ["La", 0.8087, 0.5513, 0.4719], ["O", 0.3147, 0.6409, 0.903], ["O", 0.3801, 0.8692, 0.9814], ["O", 0.987, 0.6287, 0.7879], ["La", 0.0689, 0.1142, 0.736], ["O", 0.5687, 0.7141, 0.9599], ["La", 0.5768, 0.8996, 0.6685], ["O", 0.7828, 0.3193, 0.4566], ["O", 0.57, 0.0988, 0.6354], ["La", 0.5435, 0.911, 0.9264], ["O", 0.1601, 0.8853, 0.5308], ["La", 0.463, 0.83, 0.4904], ["La", 0.4596, 0.5276, 0.6526], ["La", 0.9555, 0.3547, 0.9048], ["O", 0.4837, 0.2937, 0.9471], ["O", 0.3974, 0.9452, 0.8139], ["O", 0.4201, 0.4027, 0.4374], ["O", 0.4219, 0.0355, 0.5023], ["La", 0.7657, 0.5911, 0.6696], ["Zn", 0.1934, 0.5149, 0.9082], ["La", 0.754, 0.0651, 0.595], ["O", 0.9771, 0.3154, 0.8276], ["O", 0.2833, 0.4384, 0.9553], ["O", 0.5845, 0.7651, 0.876], ["O", 0.6899, 0.2746, 0.8265], ["La", 0.9038, 0.2785, 0.6721], ["O", 0.8626, 0.0753, 0.6542], ["La", 0.1902, 0.323, 0.8251], ["Zn", 0.064, 0.0106, 0.5595], ["La", 0.9329, 0.8746, 0.6482], ["O", 0.5241, 0.423, 0.8717], ["O", 0.0775, 0.9007, 0.8847], ["O", 0.4269, 0.3103, 0.6608], ["La", 0.5925, 0.7119, 0.7523], ["O", 0.0475, 0.2102, 0.9505], ["O", 0.7198, 0.3734, 0.6561], ["La", 0.4858, 0.5539, 0.5471], ["O", 0.5908, 0.7245, 0.5326], ["La", 0.7342, 0.3853, 0.5819], ["O", 0.1957, 0.7811, 0.8121], ["O", 0.0185, 0.0215, 0.4493], ["La", 0.8754, 0.948, 0.4971], ["O", 0.192, 0.0156, 0.958], ["O", 0.0182, 0.5587, 0.9056], ["O", 0.4256, 0.8541, 0.7261], ["La", 0.0392, 0.6825, 0.8516], ["O", 0.3603, 0.6053, 0.6013], ["O", 0.7059, 0.5026, 0.944], ["La", 0.3554, 0.124, 0.6306], ["O", 0.934, 0.4871, 0.6974], ["O", 0.1149, 0.7014, 0.7164], ["La", 0.9366, 0.8086, 0.7542], ["La", 0.9636, 0.0088, 0.9292], ["O", 0.8818, 0.3639, 0.9743], ["O", 0.2773, 0.1493, 0.8675], ["La", 0.2796, 0.7954, 0.5857], ["La", 0.1317, 0.7054, 0.4928], ["O", 0.9869, 0.8101, 0.9581], ["Zn", 0.0667, 0.2137, 0.6086], ["O", 0.2877, 0.522, 0.6936], ["O", 0.5815, 0.8872, 0.4407], ["O", 0.3234, 0.6799, 0.5227], ["La", 0.2775, 0.3179, 0.712], ["O", 0.8161, 0.7796, 0.7001], ["O", 0.7198, 0.868, 0.6183], ["O", 0.9075, 0.2678, 0.5994], ["O", 0.8372, 0.8635, 0.431], ["O", 0.5967, 0.0455, 0.7179], ["La", 0.0982, 0.5781, 0.6639], ["La", 0.2626, 0.2184, 0.9329], ["Zn", 0.7164, 0.7794, 0.8416], ["O", 0.9116, 0.9327, 0.5719], ["O", 0.9949, 0.0038, 0.7891], ["O", 0.2685, 0.8393, 0.4532], ["O", 0.7646, 0.9197, 0.9508], ["La", 0.5747, 0.1859, 0.4963], ["La", 0.5581, 0.4132, 0.7996], ["O", 0.6252, 0.1361, 0.4298], ["Zn", 0.4135, 0.0431, 0.86], ["O", 0.0295, 0.1246, 0.5162]]}, "structure_after_r2scan": {"lattice_angstrom": [[11.115, 0.0, 0.0], [0.0, 11.115, 0.0], [0.0, 0.0, 34.128]], "sites_fractional": [["Ga", 0.9501, 0.9584, 0.4035], ["Ga", 0.2924, 0.3012, 0.4161], ["Ga", 0.0308, 0.5233, 0.4075], ["Ga", 0.2285, 0.7638, 0.4037], ["Ga", 0.5462, 0.0078, 0.4029], ["Ga", 0.7237, 0.2531, 0.4088], ["Ga", 0.5095, 0.5112, 0.4076], ["Ga", 0.6946, 0.7774, 0.4117], ["P", 0.1403, 0.3805, 0.37], ["As", 0.3751, 0.1258, 0.3745], ["P", 0.1087, 0.8804, 0.3634], ["As", 0.3768, 0.6402, 0.3687], ["P", 0.6223, 0.3823, 0.3656], ["As", 0.8705, 0.1344, 0.3688], ["P", 0.6295, 0.8805, 0.3563], ["As", 0.8662, 0.6282, 0.3725], ["Ga", 0.0109, 0.2538, 0.3279], ["Ga", 0.246, 0.0065, 0.3278], ["Ga", 0.9961, 0.7407, 0.3265], ["Ga", 0.2505, 0.5073, 0.3268], ["Ga", 0.501, 0.2467, 0.3279], ["Ga", 0.7552, 0.0107, 0.323], ["Ga", 0.5027, 0.7498, 0.3234], ["Ga", 0.7515, 0.5036, 0.3272], ["P", 0.125, 0.125, 0.285], ["As", 0.375, 0.375, 0.285], ["P", 0.125, 0.625, 0.285], ["As", 0.375, 0.875, 0.285], ["P", 0.625, 0.125, 0.285], ["As", 0.875, 0.375, 0.285], ["P", 0.625, 0.625, 0.285], ["As", 0.875, 0.875, 0.285], ["Ga", 0.0044, 0.0, 0.2443], ["Ga", 0.2456, 0.25, 0.2443], ["Ga", 0.0044, 0.5, 0.2443], ["Ga", 0.2456, 0.75, 0.2443], ["Ga", 0.5044, 0.0, 0.2443], ["Ga", 0.7456, 0.25, 0.2443], ["Ga", 0.5044, 0.5, 0.2443], ["Ga", 0.7456, 0.75, 0.2443], ["P", 0.125, 0.375, 0.2036], ["As", 0.375, 0.125, 0.2036], ["P", 0.125, 0.875, 0.2036], ["As", 0.375, 0.625, 0.2036], ["P", 0.625, 0.375, 0.2036], ["As", 0.875, 0.125, 0.2036], ["P", 0.625, 0.875, 0.2036], ["As", 0.875, 0.625, 0.2036], ["Ga", 0.0044, 0.25, 0.1628], ["Ga", 0.2456, 0.0, 0.1628], ["Ga", 0.0044, 0.75, 0.1628], ["Ga", 0.2456, 0.5, 0.1628], ["Ga", 0.5044, 0.25, 0.1628], ["Ga", 0.7456, 0.0, 0.1628], ["Ga", 0.5044, 0.75, 0.1628], ["Ga", 0.7456, 0.5, 0.1628], ["P", 0.125, 0.125, 0.1221], ["As", 0.375, 0.375, 0.1221], ["P", 0.125, 0.625, 0.1221], ["As", 0.375, 0.875, 0.1221], ["P", 0.625, 0.125, 0.1221], ["As", 0.875, 0.375, 0.1221], ["P", 0.625, 0.625, 0.1221], ["As", 0.875, 0.875, 0.1221], ["Ga", 0.0057, 0.9984, 0.0812], ["Ga", 0.2442, 0.2509, 0.0811], ["Ga", 0.9992, 0.5015, 0.0804], ["Ga", 0.2507, 0.7439, 0.0829], ["Ga", 0.5026, 0.0037, 0.0818], ["Ga", 0.7497, 0.243, 0.0798], ["Ga", 0.51, 0.4943, 0.081], ["Ga", 0.7471, 0.7472, 0.0806], ["P", 0.1187, 0.3714, 0.0407], ["As", 0.3777, 0.1322, 0.0389], ["P", 0.1319, 0.8707, 0.0443], ["As", 0.3763, 0.6143, 0.0416], ["P", 0.6253, 0.364, 0.0381], ["As", 0.8729, 0.1104, 0.0362], ["P", 0.6206, 0.8743, 0.0429], ["As", 0.8641, 0.6174, 0.0357], ["Ga", 0.9855, 0.2608, 0.9995], ["Ga", 0.2697, 0.9791, 0.0045], ["Ga", 0.0241, 0.7344, 0.0049], ["Ga", 0.2269, 0.5096, 0.0021], ["Ga", 0.5238, 0.229, 0.9942], ["Ga", 0.7181, 0.9981, 0.9969], ["Ga", 0.4878, 0.7595, 0.0045], ["Ga", 0.7544, 0.4575, 0.993], ["La", 0.204, 0.0316, 0.4823], ["O", 0.1514, 0.0845, 0.5959], ["La", 0.8032, 0.6949, 0.9353], ["O", 0.1298, 0.6465, 0.4248], ["La", 0.99, 0.254, 0.4671], ["O", 0.3465, 0.8932, 0.8922], ["O", 0.9942, 0.4771, 0.4598], ["O", 0.1441, 0.6401, 0.9826], ["O", 0.6744, 0.511, 0.7579], ["O", 0.6147, 0.1058, 0.9731], ["O", 0.4271, 0.6031, 0.7877], ["O", 0.2008, 0.2336, 0.4558], ["La", 0.6218, 0.249, 0.895], ["O", 0.3545, 0.8973, 0.6334], ["O", 0.1185, 0.7628, 0.6339], ["La", 0.4746, 0.5204, 0.9281], ["La", 0.2184, 0.8545, 0.6899], ["La", 0.2027, 0.8138, 0.9347], ["O", 0.8757, 0.6437, 0.6259], ["La", 0.1593, 0.9802, 0.8295], ["O", 0.7817, 0.5094, 0.5373], ["O", 0.2658, 0.0787, 0.6955], ["O", 0.8327, 0.7441, 0.8735], ["O", 0.8911, 0.726, 0.5041], ["O", 0.7047, 0.0622, 0.5231], ["La", 0.5732, 0.222, 0.6904], ["O", 0.4438, 0.2759, 0.7473], ["La", 0.3712, 0.7295, 0.844], ["O", 0.1217, 0.3987, 0.7588], ["O", 0.5522, 0.0687, 0.8816], ["O", 0.5434, 0.6633, 0.6835], ["O", 0.5478, 0.3332, 0.5404], ["La", 0.8902, 0.4389, 0.7671], ["La", 0.1991, 0.6009, 0.7656], ["O", 0.7139, 0.8041, 0.7885], ["O", 0.0882, 0.2853, 0.6601], ["La", 0.3995, 0.0427, 0.7561], ["O", 0.6035, 0.5481, 0.6005], ["O", 0.0218, 0.9299, 0.706], ["O", 0.6216, 0.625, 0.4327], ["La", 0.7605, 0.7053, 0.5681], ["O", 0.1391, 0.3543, 0.8939], ["O", 0.8705, 0.2312, 0.7447], ["O", 0.8373, 0.1612, 0.8889], ["La", 0.8311, 0.1515, 0.8183], ["O", 0.2022, 0.1353, 0.7783], ["O", 0.1855, 0.5316, 0.8293], ["La", 0.7958, 0.5447, 0.4734], ["O", 0.2889, 0.6426, 0.9023], ["O", 0.3795, 0.8691, 0.9808], ["O", 0.9603, 0.6249, 0.789], ["La", 0.044, 0.1069, 0.7366], ["O", 0.5631, 0.7062, 0.9597], ["La", 0.5543, 0.8895, 0.6665], ["O", 0.7836, 0.3193, 0.4546], ["O", 0.5478, 0.0907, 0.6329], ["La", 0.5372, 0.9018, 0.9243], ["O", 0.1343, 0.8769, 0.5294], ["La", 0.4528, 0.8175, 0.4872], ["La", 0.4309, 0.5189, 0.6508], ["La", 0.9379, 0.3523, 0.9065], ["O", 0.4733, 0.2933, 0.9471], ["O", 0.3769, 0.9429, 0.814], ["O", 0.4134, 0.4015, 0.4355], ["O", 0.4083, 0.0213, 0.5021], ["La", 0.7381, 0.579, 0.6715], ["Zn", 0.1678, 0.52, 0.9164], ["La", 0.7351, 0.0564, 0.5943], ["O", 0.9586, 0.3138, 0.8284], ["O", 0.2768, 0.4408, 0.9563], ["O", 0.5627, 0.75, 0.8752], ["O", 0.6714, 0.2738, 0.8249], ["La", 0.878, 0.268, 0.6726], ["O", 0.8369, 0.0636, 0.6544], ["La", 0.1694, 0.3253, 0.8257], ["Zn", 0.0439, 0.0035, 0.5602], ["La", 0.9061, 0.8623, 0.6493], ["O", 0.5095, 0.4227, 0.8709], ["O", 0.0638, 0.9029, 0.8857], ["O", 0.3998, 0.302, 0.6596], ["La", 0.5656, 0.7094, 0.7512], ["O", 0.0347, 0.2062, 0.9504], ["O", 0.6958, 0.363, 0.6554], ["La", 0.4617, 0.5421, 0.5453], ["O", 0.5773, 0.7047, 0.5284], ["La", 0.7126, 0.376, 0.5814], ["O", 0.1729, 0.7811, 0.8106], ["O", 0.0077, 0.024, 0.4493], ["La", 0.8631, 0.9416, 0.4966], ["O", 0.1936, 0.0221, 0.9588], ["O", 0.9925, 0.5628, 0.9086], ["O", 0.3942, 0.8441, 0.7265], ["La", 0.0265, 0.6771, 0.8514], ["O", 0.3314, 0.5933, 0.5989], ["O", 0.7017, 0.4935, 0.9427], ["La", 0.332, 0.1138, 0.6303], ["O", 0.9072, 0.4744, 0.6975], ["O", 0.0833, 0.6929, 0.7153], ["La", 0.9092, 0.8037, 0.7553], ["La", 0.9475, 0.0087, 0.93], ["O", 0.8805, 0.3664, 0.9767], ["O", 0.2645, 0.1516, 0.8671], ["La", 0.2535, 0.7843, 0.5849], ["La", 0.1153, 0.6956, 0.4907], ["O", 0.9803, 0.8106, 0.9591], ["Zn", 0.0434, 0.2079, 0.6091], ["O", 0.263, 0.516, 0.6929], ["O", 0.5789, 0.8843, 0.44], ["O", 0.3057, 0.674, 0.5202], ["La", 0.2526, 0.3114, 0.7117], ["O", 0.7854, 0.7723, 0.7008], ["O", 0.6966, 0.8571, 0.617], ["O", 0.8816, 0.2543, 0.5994], ["O", 0.8325, 0.8638, 0.4291], ["O", 0.5697, 0.0355, 0.7157], ["La", 0.0694, 0.5662, 0.6636], ["La", 0.2512, 0.2215, 0.932], ["Zn", 0.6962, 0.7696, 0.8413], ["O", 0.8916, 0.9239, 0.5714], ["O", 0.9709, 0.9992, 0.7899], ["O", 0.2574, 0.8375, 0.452], ["O", 0.7552, 0.9162, 0.9506], ["La", 0.5569, 0.1726, 0.4954], ["La", 0.5373, 0.4092, 0.7978], ["O", 0.6202, 0.1357, 0.4286], ["Zn", 0.3987, 0.0409, 0.8606], ["O", 0.0192, 0.1231, 0.5173]]}, "definitions": "The barrier for holes is the channel's valence edge less the insulator's, and that for electrons is the insulator's conduction edge less the channel's. By our own rule, the glass's valence edge passes over one filled level for every 20 anions, which in oxides usually puts it 0.2 to 0.7 eV under the highest, and with nitrogen can put it further. Its conduction edge passes over up to as many empty levels that are spread over fewer than ten atoms.", "run_times": ["r²SCAN and HSE06 on the channel's crystal in our DFT code (8 atoms): 49 s on 16 vCPUs (AMD EPYC).", "melt, quench and vibrations of the glass with PET-MAD, 6 runs (93 atoms): 1,707 to 2,538 s each on 4 vCPUs (AMD EPYC).", "r²SCAN relaxation of the glass in our DFT code, 6 runs (93 atoms): 210 to 1,555 s each on 16 vCPUs (AMD EPYC, Intel Xeon).", "levels of the glass in our DFT code, once with HSE06 and twice with dielectric-dependent PBE0, 6 runs (93 atoms): 296 to 939 s each on 16 vCPUs (AMD EPYC, Intel Xeon).", "melt and quench of the insulator on the channel with PET-MAD, 10 runs (215 atoms): 622 to 1,944 s each on 16 vCPUs (AMD EPYC, Intel Xeon).", "r²SCAN relaxation of the stack in our DFT code, 10 runs (215 atoms): 263 to 791 s each on 16 vCPUs (AMD EPYC, Intel Xeon)."]}